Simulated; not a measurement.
{"property": "capture of carriers at a defect's level", "host": "α-quartz SiO₂", "formula": "SiO2", "space_group": "P3_221", "defect": "C on a site of O next to C on a site of Si", "symbol": "C_O–C_Si", "level": "(0/-1)", "method": "Every value is calculated by DFT, and not measured, in our plane-wave PAW DFT code. Each is under its method's name: the screened hybrid HSE06; DD-r²SCAN, which is r²SCAN with a share of 1/ε∞ = 0.417 of unscreened exact exchange; the middle-range hybrid HISS; or plain r²SCAN, whose gap is too narrow. The cell has 144 sites, on r²SCAN's lattice, with one mean-value k-point and smooth cutoffs centred on 510 eV (HSE06 and HISS) and 540 eV (DD-r²SCAN and r²SCAN). Each charge's start came from a search of many sites, shapes and spins in r²SCAN and HSE06, on an earlier build. HSE06 relaxed those starts. To find two states that a downhill path joins, one charge's structure is then given the other charge and relaxed. Each method relaxed both states at those spins, and followed each along the line through the minima, with closed shells kept unpolarised. Lower electronic states were searched for at both minima's structures, and not at the other points. The points take a looser SCF tolerance than the default, which moved a test's energy by under 0.2 meV. Where the carrier leaves its orbital on the defect, the difference of the two curves is extended as a straight line. Levels have Kumagai and Oba's correction (Phys. Rev. B 89, 195205), and count from that method's own band edges. The ions beyond the cell are added, as a second vibration that a point charge displaces, to the relaxation energies, Huang–Rhys factors, light, barriers and cross-sections. Cross-sections follow Alkauskas, Yan and Van de Walle (Phys. Rev. B 90, 075202), on each method's anharmonic curves. All take HSE06's electron–phonon coupling with the bands within 26 meV of the edge, uncorrected for the cell's charge, and a point charge's Sommerfeld factor at HSE06's harmonic mean mass. That analysis is by our own code. There is no spin–orbit coupling, dispersion term, vibrational entropy or narrowing of the gap by vibrations.", "lab_check": {"result": "This kind missed most of the marks that were set before it was compared with measurements. Only its levels passed. The figures are HSE06's, mostly for Si, Ge and GaN, and no gate oxide or silicon nitride was checked.", "levels": "Passed in HSE06 and DD-r²SCAN, and missed in the other two. 55 of 57 were found, and missed by 0.13 eV on average (10% of the gap), and by up to 0.67. DD-r²SCAN's missed by 0.13, HISS's by 0.18 and r²SCAN's by 0.28. Differences within a host missed by 0.14 eV, which is 90% of their mean size, though those over 0.2 eV had the right sign in 93% of pairs. The only three in oxides (Ga₂O₃ and ZnO) were all about 0.4 eV too shallow (34 to 71% of their depth). HSE06's gaps of GaN and AlN are 8% too narrow, and the other hybrids' 5 to 16% too wide. Oxides' gaps may be further off.", "relaxation_energies": "Missed. 20 were too large by 0.17 eV on average (53% of the measured mean), as an offset and not a factor, and the other hybrids' were larger still. In GaN about 0.07 eV of that comes from how the measured ones are defined. Changes within a host were good to 28%, and those over 0.1 eV had the right sign in 96% of pairs. Ten phonon energies were 37% too low, largely as they leave out the ions beyond the cell.", "light": "Missed. All 16 energies were too low, by 0.45 eV on average (17%; DD-r²SCAN's missed by 12% and HISS's by 11%) and by up to 1.3 in ZnO, though changes over 0.2 eV within a host all had the right sign. Ten widths in GaN were within 11% on average, but their order was unreliable.", "cross_sections": "Missed badly. 30 of 44 got a value. The 16 that release under three times their relaxation energy were off by a median factor of 10, and by up to 10⁵. The other 14 were off by a median factor of about 6,000, and by up to 10¹⁰ or more, nearly all too low, as were all 7 at attractive centres.", "barriers": "Missed. The cross-sections' own had a value for only 11, which missed by 0.02 eV on average, or as much as their size. Of the 16 classical barriers on the curves, 8 were under 0.1 eV, and the rest were 0.12 to 2.3 eV. So a high barrier or a small cross-section here doesn't show that the real capture is slow."}, "known_error": "A random sample, of 69 levels of 25 defects, was repeated in HSE06 in a cell about twice as large, at one k-point. In gaps over 2 eV the levels moved by 0.3% of the gap on average, the relaxation energies by 1.5% of their mean and the barriers by 5% of theirs. In narrower gaps those were 1.3%, 7% and 27%, the last mostly in a few cases. Cross-sections typically moved under twofold, but at worst by over 10⁵ (in Ge). By the later, fuller set of those repeats, about one in nine distances between the minima, and one in seven Huang–Rhys factors, moved by 10% or more. Searching 26 crossings in all coordinates changed their barriers by about 20% of their mean, and lowered 5 by over 0.1 eV. In a small cell, VASP's HSE06 repeated 172 sums of the two relaxation energies to 0.3% of their mean in the wider gaps, and to 0.5% in the narrower. In one more it ended in another electronic state, and was 55% higher. A barrier that rests on an extended curve is rough. Searching 61 defects again, with three times the random moves, found a lower state at 7 of their 183 stable charges (4%).", "definitions": "Q is the mass-weighted distance along the straight line from the higher charge's minimum (x = 0) to the lower's (x = 1). A charge's relaxation energy is its energy at the other's structure above its own minimum. Its phonon energy is from the cell's curvature along Q about that minimum, and its Huang–Rhys factor counts the phonons in its relaxation. A barrier on the curves is the least classical energy at which the two states meet, with the carrier at its band's edge. Tunnelling or a crossing off the line can make a real activation energy far lower, and a repulsive centre's field adds to it. Marcus's is (released − λ)²/4λ, for the mean relaxation energy λ, where the two are within twofold. A capture is inverted if it releases more than the final charge's relaxation energy. Light's energies are vertical ones, between the level and that band's edge. They're given where they lie in the gap and both charges keep the carrier on the defect, and don't show that it glows. A width is at half height, for a Gaussian. It takes one vibration along the line for all those in the cell, and so is narrower than they would give wherever soft and stiff ones both take part. A cross-section is for direct capture by many phonons alone, into one final structure, and is the coefficient over √(3kT/m), with the density-of-states mass. It leaves out capture through excited or hydrogen-like states, other vibrations, Auger capture and light, so a real one can be far larger. The carrier is taken to be in its band, though many oxides trap holes by themselves. A host's atom between the sites, with an empty site beside it, has sometimes just swung aside by about 1 Å, with its bonds whole. A small v is a vacancy.", "notes_with_values_in_HSE06_unless_they_name_another_method": ["Some of these results are doubtful; see the notes after them."], "band_gap_eV": {"HSE06": 7.82, "DD-r²SCAN": 10.58, "HISS": 8.97, "r²SCAN": 6.61}, "level_above_valence_band_eV": {"HSE06": 4.03, "DD-r²SCAN": 5.77, "HISS": 4.82, "r²SCAN": 3.15}, "distance_between_the_minima_u½Å": {"HSE06": 5.71, "DD-r²SCAN": 5.57, "HISS": 5.72, "r²SCAN": 5.67}, "longest_move_of_an_atom_Å": {"HSE06": 0.8, "DD-r²SCAN": 0.78, "HISS": 0.79, "r²SCAN": 0.8}, "part_of_each_relaxation_energy_from_ions_beyond_the_cell_eV": 0.33, "states": [{"charge": 0, "net_spin_μB": 0, "structure_in_HSE06": "One C lies 0.35 Å from a 2-fold site of O, with 1 C at 1.48 Å, 1 Si at 1.86 Å and 2 O at 2.20 to 2.35 Å. One C lies on a 4-fold site of Si, with 3 O at 1.38 to 1.42 Å and 1 C at 1.48 Å. Those two atoms are 1.48 Å apart.", "relaxation_energy_eV": {"HSE06": 1.68, "DD-r²SCAN": 1.94, "HISS": 1.9, "r²SCAN": 1.6}, "phonon_energy_meV": {"HSE06": 33, "DD-r²SCAN": 34, "HISS": 34, "r²SCAN": 33}, "Huang_Rhys_factor": {"HSE06": 43.0, "DD-r²SCAN": 50.0, "HISS": 49.0, "r²SCAN": 41.0}}, {"charge": -1, "net_spin_μB": 1, "structure_in_HSE06": "One C lies 0.92 Å from a 2-fold site of O, with 1 C at 1.50 Å, 2 Si at 1.85 to 2.08 Å and 2 O at 2.23 to 2.41 Å. Those two atoms are 1.50 Å apart.", "relaxation_energy_eV": {"HSE06": 1.57, "DD-r²SCAN": 1.44, "HISS": 1.5, "r²SCAN": 1.42}, "phonon_energy_meV": {"HSE06": 45, "DD-r²SCAN": 43, "HISS": 44, "r²SCAN": 43}, "Huang_Rhys_factor": {"HSE06": 30.0, "DD-r²SCAN": 28.0, "HISS": 29.0, "r²SCAN": 28.0}}], "electron_capture": {"reaction": "C_O–C_Si(0) + e⁻ → C_O–C_Si(-1)", "centre": "neutral", "energy_released_eV": {"HSE06": 3.79, "DD-r²SCAN": 4.81, "HISS": 4.15, "r²SCAN": 3.46}, "barrier_on_the_curves_eV": {"HSE06": "over 2.5", "DD-r²SCAN": "over 2.5", "HISS": "over 2.5", "r²SCAN": "over 2.5"}, "Marcus's_barrier_eV": {"HSE06": 0.72, "DD-r²SCAN": 1.44, "HISS": 0.89, "r²SCAN": 0.63}, "emitted_light_eV": {"HSE06": 2.22, "DD-r²SCAN": 3.37, "HISS": 2.66, "r²SCAN": 2.04}, "its_width_at_0_K_eV": {"HSE06": 0.51, "DD-r²SCAN": 0.51, "HISS": 0.51, "r²SCAN": 0.5}, "absorbed_light_that_frees_the_carrier_eV": {"HSE06": 5.47, "DD-r²SCAN": 6.75, "HISS": 6.05, "r²SCAN": 5.06}, "direct_multiphonon_cross_section_at_300_K_cm²": {"HSE06": 4.9e-24, "DD-r²SCAN": "under 1e-24", "HISS": "under 1e-24", "r²SCAN": 8.7e-23}, "in_HSE06": {"coupling_eV_per_u½Å": 0.042, "coupling_taken_at": "C_O–C_Si(-1)", "Sommerfeld_factor_at_300_K": 1.0, "coefficient_at_300_K_cm³_per_s": 8.2e-17, "cross_section_cm²": {"150 K": 4.5e-24, "450 K": 9.1e-24}, "its_activation_energy_near_300_K_eV": 0.02}}, "hole_capture": {"reaction": "C_O–C_Si(-1) + h⁺ → C_O–C_Si(0)", "centre": "attractive", "energy_released_eV": {"HSE06": 4.03, "DD-r²SCAN": 5.77, "HISS": 4.82, "r²SCAN": 3.15}, "barrier_on_the_curves_eV": {"HSE06": "over 2.5", "DD-r²SCAN": "over 2.5", "HISS": "over 2.5"}, "Marcus's_barrier_eV": {"HSE06": 0.89, "DD-r²SCAN": 2.46, "HISS": 1.43, "r²SCAN": 0.44}, "emitted_light_eV": {"HSE06": 2.35, "DD-r²SCAN": 3.83, "HISS": 2.92, "r²SCAN": 1.55}, "its_width_at_0_K_eV": {"HSE06": 0.52, "DD-r²SCAN": 0.54, "HISS": 0.54, "r²SCAN": 0.51}, "absorbed_light_that_frees_the_carrier_eV": {"HSE06": 5.6, "DD-r²SCAN": 7.21, "HISS": 6.32, "r²SCAN": 4.57}, "doubts_on_the_cross_section": "An attractive centre often captures much faster through its hydrogen-like states.", "direct_multiphonon_cross_section_at_300_K_cm²": {"HSE06": 9.5e-24, "DD-r²SCAN": "under 1e-24", "HISS": "under 1e-24", "r²SCAN": 1.1e-18}, "in_HSE06": {"coupling_eV_per_u½Å": 0.0086, "coupling_taken_at": "C_O–C_Si(0)", "Sommerfeld_factor_at_300_K": 63.0, "coefficient_at_300_K_cm³_per_s": 5.4e-17, "cross_section_cm²": {"150 K": 1.2e-23, "450 K": 1.6e-23}, "its_activation_energy_near_300_K_eV": 0.01}}, "agreement_between_methods": {"the_level_lies": {"in the gap's upper half": "HSE06, DD-r²SCAN and HISS", "in the gap's lower half": "r²SCAN"}, "the_lower_barrier_on_the_curves_is": {"neither, within 0.05 eV or both too high": "HSE06, DD-r²SCAN and HISS", "the hole's": "r²SCAN"}, "the_electron's_capture_is": {"inverted": "HSE06, DD-r²SCAN, HISS and r²SCAN"}, "the_hole's_capture_is": {"inverted": "HSE06, DD-r²SCAN, HISS and r²SCAN"}, "range_of_λ_among_the_hybrids_as_percent_of_its_mean": 4}, "atoms_in_HSE06": {"orbital_that_takes_the_carrier": "By Löwdin's projections at x = 0.43 and one k-point, which can make like atoms differ, it has 76% on C1 (mostly p) and 7% on O3 (mostly p), and 0% on the half of the atoms that is furthest from the defect.", "bonds_and_near_distances_that_change_most_Å_from_0_to_-1": ["Si2–C1 3.199 → 2.076", "O6–Si2 1.616 → 1.752", "Si2–O3 1.644 → 1.723", "Si2–O5 1.607 → 1.656", "Si3–O4 1.617 → 1.574", "O6–Si4 1.627 → 1.585"], "columns": "atom | place at x = 0, in Å from the defect's middle | move to x = 1, in Å | moments at x = 0 and 1, in μB | Bader charges likewise", "nearest_atoms": ["C1 | 0.70 0.15 0.17 | -0.03 -0.73 -0.32 | 0.00 0.67 | -0.73 -1.30", "C2 | -0.70 -0.15 -0.17 | -0.09 -0.17 -0.14 | 0.00 0.05 | 1.69 1.60", "O1 | -1.34 0.98 -0.65 | 0.23 0.01 -0.09 | 0.00 0.03 | -1.44 -1.44", "O2 | -1.50 -0.72 0.82 | 0.00 0.14 0.07 | 0.00 0.02 | -1.41 -1.44", "O3 | -0.48 -1.10 -1.20 | -0.64 -0.15 -0.09 | 0.00 0.03 | -1.36 -1.35", "Si1 | 1.78 -0.48 1.55 | -0.05 -0.02 -0.19 | 0.00 0.08 | 3.24 3.21", "Si2 | 0.42 -2.29 -1.88 | -0.05 0.26 0.28 | 0.00 0.03 | 3.35 3.27", "O4 | 1.32 -2.98 -0.74 | -0.09 -0.14 0.04 | 0.00 0.01 | -1.68 -1.68", "O5 | 1.38 -1.69 -3.02 | -0.05 0.13 0.15 | 0.00 0.00 | -1.68 -1.68", "O6 | -0.53 -3.38 -2.60 | 0.07 0.13 0.05 | 0.00 0.00 | -1.67 -1.66", "Si3 | 1.89 -4.38 -0.15 | -0.05 -0.07 0.03 | 0.00 0.00 | 3.35 3.35", "Si4 | -0.60 -4.51 -3.76 | 0.01 0.16 0.09 | 0.00 0.00 | 3.35 3.34"]}, "curves_in_HSE06": {"columns": "x | Q in u½Å | the cell's energy in eV above its own minimum, of C_O–C_Si(0) | of C_O–C_Si(-1). Brackets mark a point that the curve leaves out, as one charge's electrons are changing their state there or before it, and a dash one that wasn't obtained.", "points": ["-0.71 | -4.08 | 2.597 | 4.437", "-0.53 | -3.03 | 1.406 | 3.179", "-0.36 | -2.03 | 0.614 | 2.275", "-0.19 | -1.07 | 0.164 | 1.660", "0.00 | 0.00 | 0.000 | 1.234", "0.14 | 0.82 | 0.084 | 1.058", "0.29 | 1.63 | 0.308 | 0.960", "0.43 | 2.45 | 0.587 | 0.865", "0.57 | 3.26 | 0.840 | 0.672", "0.71 | 4.08 | 0.995 | 0.389", "0.86 | 4.89 | 1.117 | 0.123", "1.00 | 5.71 | 1.349 | 0.000", "1.16 | 6.63 | 1.964 | 0.246", "1.25 | 7.11 | 2.533 | 0.635", "1.34 | 7.67 | 3.553 | 1.449", "1.44 | 8.19 | 4.949 | 2.661"]}, "host_crystal": {"primitive_cell_Å": ["4.9192 0.0000 0.0000", "-2.4596 4.2602 0.0000", "0.0000 0.0000 5.4160"], "supercell_matrix": [[-2, 1, 0], [-2, -3, 0], [2, 1, 2]], "nearest_image_Å": 13, "means_over_directions_in_r²SCAN": {"optical_permittivity": 2.4, "static_permittivity": 4.5, "mean_longitudinal_optical_phonon_meV": 124}, "masses_of_one_band_and_valley_in_HSE06": {"electron": {"density_of_states": 0.49, "harmonic_mean": 0.49}, "hole": {"density_of_states": 4.2, "harmonic_mean": 3.0}}}, "notes_on_the_results": {"notes_with_values_in_HSE06_unless_they_name_another_method": ["This C_O–C_Si(0) lies 2.13 eV above the lowest that was found at that charge, and so is metastable. The level between the two charges' lowest states is at 6.16 eV from the valence band's edge.", "At its own structure C_O–C_Si(0) has a lower electronic state than the one whose values are given: by 0.55 eV in HSE06 (net spin 2 μB), 0.94 eV in DD-r²SCAN (net spin 2 μB), 0.76 eV in HISS (net spin 2 μB) and 0.63 eV in r²SCAN (net spin 2 μB).", "At the other charge's structure C_O–C_Si(0) has a lower electronic state than the one whose values are given: by 0.06 eV in HSE06 (net spin 0 μB), 0.21 eV in DD-r²SCAN (net spin 0 μB), 0.09 eV in HISS (net spin 0 μB) and 0.12 eV in r²SCAN (net spin 0 μB).", "C_O–C_Si(-1) is never the lowest charge if another defect of the same atoms counts at -2 (a negative U), by at least 0.19 eV: 0 and -2 are equal at 5.97 eV from the valence band's edge.", "In HSE06, HISS and r²SCAN the bound on the electron's barrier holds only on this straight line. Two parabolas with the mean relaxation energy would cross at under half that height, so a bent path may be far lower.", "In HSE06 the bound on the hole's barrier holds only on this straight line. Two parabolas with the mean relaxation energy would cross at under half that height, so a bent path may be far lower.", "In HSE06, DD-r²SCAN, HISS and r²SCAN an atom moves by over 0.6 Å, so one straight vibration describes the change only roughly.", "A level that involves a strongly relaxed state can depend on the cell. "]}, "run_times": ["HSE06 relaxation and search for lower electronic states in our DFT code, 4 runs (144 atoms): 19 to 50 s each on one H100.", "HSE06 in our DFT code: both charges' relaxations, the points of both curves, and the searches for lower electronic states (144 atoms): 204 s on one H100.", "HSE06 relaxation of the perfect supercell, and band edges in the primitive cell, in our DFT code (144 atoms): 15 s on one H200.", "HSE06 electron–phonon couplings with the band edges in our DFT code (144 atoms): 127 s on one H100.", "DD-r²SCAN in our DFT code: both charges' relaxations, the points of both curves, and the searches for lower electronic states (144 atoms): 317 s on one H100.", "DD-r²SCAN relaxation of the perfect supercell, and band edges in the primitive cell, in our DFT code (144 atoms): 14 s on one H200.", "HISS in our DFT code: both charges' relaxations, the points of both curves, and the searches for lower electronic states (144 atoms): 229 s on one H100.", "HISS relaxation of the perfect supercell, and band edges in the primitive cell, in our DFT code (144 atoms): 24 s on one H200.", "r²SCAN in our DFT code: both charges' relaxations, the points of both curves, and the searches for lower electronic states (144 atoms): 792 s on 32 vCPUs (AMD EPYC 9755).", "r²SCAN relaxation of the perfect supercell, and band edges in the primitive cell, in our DFT code (144 atoms): 10 s on 32 vCPUs (AMD EPYC)."]}